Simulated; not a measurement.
{"formula": "MgVZn6", "space_group": "P4/mmm", "property": "Bader charges", "method": {"name": "r²SCAN, with Bader's analysis of the density", "program": "our DFT code", "known_error": "In our tests on over 100 crystals, our DFT code's and VASP's mean charges of an element differed by 0.01 e in the median, and by about 0.3 e at most, in perchlorates, where our DFT code's match a calculation with all the electrons."}, "notes": ["Sites are numbered by element in the order of the structure's list, and are given only where an element's atoms differ by 0.05 e or more.", "A range is over the atoms of one site, which the magnetic order or its distortion makes unlike.", "A Bader charge is not an oxidation state: in a salt it's usually smaller, and in an alloy it also counts how the atoms share the space.", "Our own script averages the atoms' charges, and gives any maximum of the density on a bond between two like atoms of a non-metal or metalloid to those atoms.", "Electrons between the atoms, as in an electride, count as an atom's unless the density has a maximum there.", "The remaining notes are on the crystal's structure and ground state.", "r²SCAN can give a metal moments that are too large, or that the real one lacks, and can choose the wrong order."], "caution": "The crystal's structure or ground state is in some doubt; see the notes after the results.", "structure": {"cell": {"a": 3.835, "c": 8.071}, "sites": [["Mg", "1a", 0, 0, 0], ["V", "1b", 0, 0, 0.5], ["Zn", "1c", 0.5, 0.5, 0], ["Zn", "1d", 0.5, 0.5, 0.5], ["Zn", "4i", 0, 0.5, 0.2574]], "relaxed_in": "r²SCAN", "starting_structure": "a calculated one from the Alexandria database"}, "values": {"mean_charges_e": {"Mg": 1.58, "V": 0.83, "Zn": -0.4}, "charges_of_unlike_sites_e": {"Zn1": -0.73, "Zn2": -0.25, "Zn3": {"from": -0.4, "to": -0.32}}, "mean_basin_volumes_Å3": {"Mg": 5.7, "V": 12.2, "Zn": 16.8}}, "ground_state": {"method": "r²SCAN", "program": "our DFT code", "energy_above_hull_meV_per_atom": 68, "magnetic_order": "antiferromagnetic"}, "notes_on_the_results": {"notes": ["The remaining notes are on the crystal's structure and ground state.", "In its magnetic order, a distortion strains the crystal by up to 2.6% and shifts atoms by up to 0.01 Å, which is averaged out in the structure that is given."]}, "run_times": {"this_property": ["Our DFT code, r²SCAN single point with Bader charges (16 atoms, 400 k-points, spin-polarised): 35 s on 16 vCPUs (AMD EPYC)."]}}